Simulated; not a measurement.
{"series": "Core levels after a step on bare Al(111): MoL₆ dissociates at its bond to L", "what_changes": "the ligand L", "about": "These values are gathered from the members' own records, and the series may have further members that aren't given here. A pair of members is compared in the methods that have both. The methods disagree on it if two put it in opposite orders, each by more than any stated margin, and it's otherwise too close to tell if one is within that margin. Signs are counted likewise. A percentage is null where the mean size is within the margin. Agreement between methods doesn't show that they're right.", "quantities": [{"quantity": "Mo 3d5/2 binding energy from the Fermi level, in eV", "methods_and_checks": ["Plane-wave PAW DFT in VASP 6.6.1, as the difference of total energies with and without a core hole, corrected on a surface for the hole's periodic images. Each functional takes the same structure, which r²SCAN+rVV10 in our DFT code relaxed, mostly from a learned potential's proposal. Each element's binding energies are tied to one measured line, so the functionals' agreement on their size shows little, and it's their changes between members that test them. The runs have a frozen core, and on our test molecules r²SCAN's 2p shifts of Al, Si, P and S were on average 6 to 7% larger than all-electron PySCF's, by up to 0.6 eV, and some metals' were off by as large a share or more. A small shift whose initial- and final-state parts nearly cancel can be off by a larger one. A member with unlike atoms of an element gives the sort that its note names. Unless the quantity names an element, that atom can be of another element from one member to the next, as the one that binds comes first. Outside metals each face has its own zero, its vacuum level, so a change of binding energy between faces includes that of their potentials, and spectra wouldn't show it as it stands. Members can differ in their site and coverage, and their own records have the known errors."], "members": [{"member": "CO", "note": "", "r²SCAN": 228.43, "RPBE": 228.4, "PBEsol": 228.35}, {"member": "F", "note": "3d5/2 of Mo in F5Mo, bonded to 5 F, and to Al of the surface; its own record has a doubt; its sort is unchecked against measurements", "r²SCAN": 229.11, "RPBE": 228.89, "PBEsol": 228.82}], "agreement": {"margin": 0.1, "all methods": {"on_each_member's_sign": {"agree": 2, "disagree": 0}, "on_each_pair's_order": {"agree": 1, "disagree": 0}}, "RPBE against r²SCAN": {"on_each_member's_sign": {"agree": 2, "disagree": 0}, "on_each_pair's_order": {"agree": 1, "disagree": 0}, "mean_difference": -0.125, "mean_absolute_difference_as_percent_of_the_mean_size": 0.1, "mean_absolute_difference_in_changes_between_members_as_percent_of_their_mean_size": 27.9}, "PBEsol against r²SCAN": {"on_each_member's_sign": {"agree": 2, "disagree": 0}, "on_each_pair's_order": {"agree": 1, "disagree": 0}, "mean_difference": -0.185, "mean_absolute_difference_as_percent_of_the_mean_size": 0.1, "mean_absolute_difference_in_changes_between_members_as_percent_of_their_mean_size": 30.9}}}, {"quantity": "shift from the substrate's own line, of a surface atom that the species has changed, in eV", "methods_and_checks": ["Plane-wave PAW DFT in VASP 6.6.1, as the difference of total energies with and without a core hole, corrected on a surface for the hole's periodic images. Each functional takes the same structure, which r²SCAN+rVV10 in our DFT code relaxed, mostly from a learned potential's proposal. Each element's binding energies are tied to one measured line, so the functionals' agreement on their size shows little, and it's their changes between members that test them. The runs have a frozen core, and on our test molecules r²SCAN's 2p shifts of Al, Si, P and S were on average 6 to 7% larger than all-electron PySCF's, by up to 0.6 eV, and some metals' were off by as large a share or more. A small shift whose initial- and final-state parts nearly cancel can be off by a larger one. A member with unlike atoms of an element gives the sort that its note names. Unless the quantity names an element, that atom can be of another element from one member to the next, as the one that binds comes first. Outside metals each face has its own zero, its vacuum level, so a change of binding energy between faces includes that of their potentials, and spectra wouldn't show it as it stands. Members can differ in their site and coverage, and their own records have the known errors."], "members": [{"member": "CO", "note": "2p3/2 of surface Al bonded to 9 Al, and to C of the species; its sort is unchecked against measurements", "r²SCAN": 0.28, "RPBE": 0.29, "PBEsol": 0.27}, {"member": "F", "note": "2p3/2 of surface Al bonded to 3 Al, and to 2 F of the species; its sort is unchecked against measurements", "r²SCAN": 1.24, "RPBE": 1.22, "PBEsol": 1.2}], "agreement": {"margin": 0.1, "all methods": {"on_each_member's_sign": {"agree": 2, "disagree": 0}, "on_each_pair's_order": {"agree": 1, "disagree": 0}}, "RPBE against r²SCAN": {"on_each_member's_sign": {"agree": 2, "disagree": 0}, "on_each_pair's_order": {"agree": 1, "disagree": 0}, "mean_difference": -0.005, "mean_absolute_difference_as_percent_of_the_mean_size": 2.0, "mean_absolute_difference_in_changes_between_members_as_percent_of_their_mean_size": 3.1}, "PBEsol against r²SCAN": {"on_each_member's_sign": {"agree": 2, "disagree": 0}, "on_each_pair's_order": {"agree": 1, "disagree": 0}, "mean_difference": -0.025, "mean_absolute_difference_as_percent_of_the_mean_size": 3.3, "mean_absolute_difference_in_changes_between_members_as_percent_of_their_mean_size": 3.1}}}]}